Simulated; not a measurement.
{"material": "amorphous Sr₀.₉Si₀.₁O₀.₉₄N₀.₁ on monolayer WS₂", "family": "amorphous insulators on monolayer channels", "design": {"channel": "WS2", "host": "Sr", "guest": "Si", "share": 0.1, "nitrogen": 0.1}, "what": "one cell of amorphous Sr₀.₉Si₀.₁O₀.₉₄N₀.₁", "formula": "Sr45N6O46Si5", "method": "Quenched from the melt with the learned potential PET-MAD, which also gave the vibrations, and relaxed with its cell in r²SCAN (our DFT code). The gap with vibrations is from one snapshot, so its difference from the gap at rest is noisy. A gap is at Γ. It passes over one filled level for every 20 anions, and up to as many empty ones that are spread over fewer than ten atoms. The optical permittivity is from r²SCAN in VASP.", "check_against_measurements": {"summary": "This method failed its check, against 20 barriers for holes by photoemission on MoS₂ and WS₂ of one or more layers. A change of insulator was 1.31 eV off (root mean square), where 0.5 was allowed and predicting no change gives 1.28. The values were 1.0 eV off, and the worst, one each of TiO₂ and ZnO, 2.5 eV. Three changes of channel on silica were 0.95 eV off, against 0.57. Six conduction edges by internal photoemission were from 0.4 eV too low to 1.4 eV too high. These figures are from before hydrogen was tethered to the anions in the melt. The channel's gap, which the barrier for electrons subtracts, is unchecked, as are the density, the permittivity and the bonds.", "properties": {}}, "caveats": ["By our own rule, a cell is partly crystallised if its cations' strongest Bragg peak is over half a perfect crystal's. Glassy ones have 0.15 to 0.4 of it, and some lie between.", "The hybrid's gaps of these glasses can miss those of real films by about 2 eV either way. Silica's is 9.9 eV against a measured 8.9 (Afanas'ev and Stesmans, 2000)."], "quench_ps": 14.1, "partly_crystallised": false, "gap_ev": {"r2scan": 1.558, "hse06": 2.265, "dielectric_dependent_pbe0": 3.248, "dielectric_dependent_pbe0_with_vibrations": 2.967}, "cations": {"Si": {"anions_around": 3.8, "median_bond_angstrom": 1.664}, "Sr": {"anions_around": 5.222, "median_bond_angstrom": 2.523}}, "largest_force_left_ev_angstrom": 0.044, "structure_from_learned_potential": {"lattice_angstrom": [[12.67, 0.0, 0.0], [0.0, 12.67, 0.0], [0.0, 0.0, 12.67]], "sites_fractional": [["Si", 0.1884, 0.6524, 0.026], ["O", 0.4094, 0.4307, 0.5561], ["Sr", 0.8182, 0.1042, 0.6349], ["Sr", 0.2073, 0.9112, 0.006], ["Sr", 0.5626, 0.5623, 0.6071], ["O", 0.7917, 0.9252, 0.5861], ["O", 0.2553, 0.2789, 0.1105], ["Sr", 0.1812, 0.7422, 0.7894], ["O", 0.2427, 0.2913, 0.5305], ["O", 0.655, 0.4178, 0.719], ["O", 0.7088, 0.1275, 0.7838], ["Sr", 0.5206, 0.3736, 0.8583], ["O", 0.6975, 0.3829, 0.9773], ["O", 0.4256, 0.2762, 0.4242], ["O", 0.923, 0.9072, 0.1053], ["Sr", 0.7598, 0.7744, 0.695], ["Sr", 0.9972, 0.8776, 0.6798], ["Sr", 0.0949, 0.2784, 0.6716], ["Si", 0.3348, 0.3615, 0.4723], ["Si", 0.7625, 0.0648, 0.8873], ["O", 0.5844, 0.6261, 0.2543], ["Sr", 0.9202, 0.8078, 0.9476], ["O", 0.5114, 0.5399, 0.9835], ["O", 0.1523, 0.5807, 0.9164], ["Sr", 0.4457, 0.6983, 0.0743], ["O", 0.1749, 0.0774, 0.5517], ["O", 0.935, 0.7195, 0.7702], ["Sr", 0.8051, 0.4672, 0.6016], ["Sr", 0.5685, 0.287, 0.5739], ["Sr", 0.1494, 0.2327, 0.3678], ["O", 0.2481, 0.7316, 0.3679], ["Sr", 0.3831, 0.2066, 0.2386], ["Sr", 0.8633, 0.3087, 0.0952], ["Sr", 0.3547, 0.1152, 0.5042], ["Sr", 0.0001, 0.0849, 0.8805], ["Sr", 0.9784, 0.5367, 0.8406], ["O", 0.8021, 0.1797, 0.2297], ["Sr", 0.3951, 0.8044, 0.6098], ["Sr", 0.3836, 0.4175, 0.0911], ["O", 0.7942, 0.4412, 0.2288], ["Sr", 0.6879, 0.2969, 0.3255], ["Sr", 0.4932, 0.9663, 0.0329], ["N", 0.0861, 0.6904, 0.1046], ["Sr", 0.8405, 0.0787, 0.3796], ["O", 0.665, 0.0166, 0.9605], ["Sr", 0.7898, 0.0276, 0.1216], ["N", 0.545, 0.8784, 0.7219], ["O", 0.1495, 0.1915, 0.8325], ["Sr", 0.7441, 0.5742, 0.363], ["Sr", 0.4905, 0.4813, 0.3596], ["Sr", 0.6413, 0.4898, 0.1265], ["O", 0.6989, 0.1549, 0.4838], ["N", 0.9384, 0.3887, 0.7176], ["Sr", 0.5194, 0.067, 0.8077], ["Sr", 0.9155, 0.5734, 0.128], ["Sr", 0.2869, 0.5903, 0.5264], ["O", 0.4572, 0.6561, 0.4893], ["O", 0.5207, 0.0984, 0.1685], ["O", 0.8399, 0.9695, 0.8389], ["Sr", 0.1916, 0.5844, 0.2672], ["Sr", 0.8304, 0.814, 0.4394], ["O", 0.7878, 0.6675, 0.0221], ["N", 0.284, 0.4416, 0.3756], ["O", 0.535, 0.3557, 0.2041], ["Sr", 0.2144, 0.9114, 0.4374], ["Sr", 0.6211, 0.2149, 0.0598], ["O", 0.4859, 0.1267, 0.6374], ["O", 0.869, 0.7023, 0.2835], ["Sr", 0.3512, 0.5716, 0.8656], ["O", 0.3242, 0.652, 0.7014], ["Sr", 0.1497, 0.386, 0.9805], ["Si", 0.0489, 0.0654, 0.5387], ["O", 0.2677, 0.5659, 0.0946], ["Sr", 0.5616, 0.9865, 0.3029], ["N", 0.8318, 0.1531, 0.9625], ["Sr", 0.7914, 0.3086, 0.8312], ["O", 0.9964, 0.1642, 0.475], ["O", 0.9699, 0.4344, 0.007], ["O", 0.4972, 0.2096, 0.9289], ["Sr", 0.3091, 0.199, 0.9423], ["O", 0.6536, 0.4335, 0.4638], ["O", 0.2074, 0.8611, 0.6358], ["Sr", 0.4447, 0.7602, 0.3412], ["O", 0.0154, 0.9536, 0.4796], ["O", 0.5222, 0.8479, 0.1789], ["O", 0.4452, 0.9277, 0.4554], ["N", 0.2759, 0.7422, 0.9741], ["Sr", 0.711, 0.7721, 0.1748], ["O", 0.7598, 0.656, 0.5449], ["O", 0.5982, 0.6758, 0.7711], ["Si", 0.5496, 0.7872, 0.8112], ["O", 0.3331, 0.3905, 0.9043], ["O", 0.338, 0.0092, 0.9094], ["Sr", 0.221, 0.0223, 0.7467], ["O", 0.0056, 0.0708, 0.6628], ["O", 0.259, 0.09, 0.3347], ["O", 0.5318, 0.7934, 0.9339], ["Sr", 0.0107, 0.8135, 0.2282], ["O", 0.7429, 0.9255, 0.3087], ["Sr", 0.5992, 0.9899, 0.5641], ["Sr", 0.6838, 0.5681, 0.9014], ["O", 0.0924, 0.9146, 0.8556]]}, "structure_after_r2scan": {"lattice_angstrom": [[12.239, 0.019, -0.161], [0.019, 12.857, -0.087], [-0.161, -0.087, 12.709]], "sites_fractional": [["Si", 0.1925, 0.6414, 0.0177], ["O", 0.3928, 0.4368, 0.566], ["Sr", 0.8141, 0.0926, 0.6588], ["Sr", 0.1992, 0.8962, 0.0086], ["Sr", 0.53, 0.5654, 0.6231], ["O", 0.7817, 0.9296, 0.5707], ["O", 0.2378, 0.2837, 0.108], ["Sr", 0.1932, 0.7349, 0.7874], ["O", 0.232, 0.2922, 0.5274], ["O", 0.6473, 0.4348, 0.7291], ["O", 0.7086, 0.1431, 0.8073], ["Sr", 0.5327, 0.3478, 0.8674], ["O", 0.6944, 0.3693, 0.9899], ["O", 0.4223, 0.2902, 0.4289], ["O", 0.0005, 0.9334, 0.0774], ["Sr", 0.7569, 0.7768, 0.6775], ["Sr", 0.0079, 0.8682, 0.6706], ["Sr", 0.0896, 0.2712, 0.6699], ["Si", 0.3231, 0.3684, 0.4752], ["Si", 0.7706, 0.0763, 0.9039], ["O", 0.5823, 0.6263, 0.2515], ["Sr", 0.9211, 0.8111, 0.9379], ["O", 0.5116, 0.5337, 0.9776], ["O", 0.1616, 0.5616, 0.9116], ["Sr", 0.448, 0.6964, 0.0619], ["O", 0.1815, 0.0671, 0.561], ["O", 0.9311, 0.7227, 0.7679], ["Sr", 0.8005, 0.4798, 0.6101], ["Sr", 0.569, 0.294, 0.5806], ["Sr", 0.129, 0.2477, 0.3647], ["O", 0.2162, 0.7574, 0.3242], ["Sr", 0.3725, 0.2142, 0.2435], ["Sr", 0.8703, 0.3083, 0.1103], ["Sr", 0.3496, 0.1317, 0.5063], ["Sr", 0.0156, 0.0668, 0.9103], ["Sr", 0.9791, 0.5487, 0.8401], ["O", 0.8027, 0.1786, 0.2386], ["Sr", 0.3946, 0.804, 0.5999], ["Sr", 0.3766, 0.4131, 0.0851], ["O", 0.8, 0.4402, 0.2351], ["Sr", 0.6861, 0.3003, 0.3354], ["Sr", 0.4928, 0.9708, 0.0355], ["N", 0.0796, 0.676, 0.0855], ["Sr", 0.8354, 0.08, 0.3952], ["O", 0.6795, 0.0227, 0.9813], ["Sr", 0.8353, 0.0257, 0.1305], ["N", 0.5442, 0.8816, 0.7183], ["O", 0.1421, 0.19, 0.8382], ["Sr", 0.7511, 0.5774, 0.3636], ["Sr", 0.4847, 0.4883, 0.3632], ["Sr", 0.638, 0.4833, 0.1287], ["O", 0.688, 0.157, 0.4899], ["N", 0.9465, 0.3984, 0.7216], ["Sr", 0.5231, 0.0635, 0.8134], ["Sr", 0.9105, 0.5722, 0.1186], ["Sr", 0.2668, 0.5898, 0.531], ["O", 0.4369, 0.654, 0.4758], ["O", 0.5063, 0.0988, 0.1796], ["O", 0.8413, 0.983, 0.8424], ["Sr", 0.1835, 0.5817, 0.2578], ["Sr", 0.8504, 0.8208, 0.4265], ["O", 0.7851, 0.6738, 0.0187], ["N", 0.267, 0.4475, 0.3809], ["O", 0.5303, 0.3566, 0.2106], ["Sr", 0.217, 0.9283, 0.4204], ["Sr", 0.6272, 0.2038, 0.0791], ["O", 0.4847, 0.1342, 0.6473], ["O", 0.8741, 0.7035, 0.2713], ["Sr", 0.3524, 0.5481, 0.8562], ["O", 0.3494, 0.6454, 0.6969], ["Sr", 0.1343, 0.3647, 0.9511], ["Si", 0.0506, 0.0634, 0.542], ["O", 0.2778, 0.5705, 0.0984], ["Sr", 0.5662, 0.9836, 0.3003], ["N", 0.8523, 0.1566, 0.9788], ["Sr", 0.8224, 0.317, 0.8556], ["O", 0.999, 0.1669, 0.4865], ["O", 0.9489, 0.4289, 0.9886], ["O", 0.4966, 0.1903, 0.947], ["Sr", 0.3061, 0.1877, 0.9537], ["O", 0.6527, 0.4393, 0.4689], ["O", 0.205, 0.8441, 0.629], ["Sr", 0.4271, 0.7598, 0.3264], ["O", 0.0131, 0.9591, 0.4721], ["O", 0.5141, 0.8479, 0.1787], ["O", 0.4361, 0.9267, 0.4464], ["N", 0.2767, 0.7313, 0.9649], ["Sr", 0.7026, 0.7674, 0.1721], ["O", 0.7855, 0.6662, 0.5315], ["O", 0.6073, 0.6845, 0.7707], ["Si", 0.553, 0.7934, 0.8091], ["O", 0.3354, 0.3725, 0.9026], ["O", 0.3305, 0.0035, 0.9153], ["Sr", 0.221, 0.0137, 0.7489], ["O", 0.006, 0.0599, 0.6632], ["O", 0.2452, 0.1075, 0.34], ["O", 0.5367, 0.8032, 0.9315], ["Sr", 0.0348, 0.805, 0.2148], ["O", 0.7608, 0.9275, 0.2884], ["Sr", 0.5884, 0.9969, 0.562], ["Sr", 0.6817, 0.5629, 0.8959], ["O", 0.0971, 0.8995, 0.8436]]}, "run_times": ["r²SCAN and HSE06 on the channel in our DFT code, 2 runs (3 to 12 atoms): 22 to 28 s each on 16 vCPUs (AMD EPYC, Intel Xeon).", "melt, quench and vibrations of the glass with PET-MAD, 6 runs (102 atoms): 2,215 to 2,663 s each on 4 vCPUs (AMD EPYC).", "r²SCAN relaxation of the glass in our DFT code, 5 runs (102 atoms): 178 to 888 s each on 16 vCPUs (AMD EPYC, Intel Xeon).", "levels of the glass in our DFT code, once with HSE06 and twice with dielectric-dependent PBE0, 5 runs (102 atoms): 378 to 586 s each on 16 vCPUs (AMD EPYC, Intel Xeon).", "r²SCAN relaxation of the glass in our DFT code, with no result: 641 s on 16 vCPUs (AMD EPYC).", "melt and quench of the film with PET-MAD, 16 runs (125 atoms): 1,751 to 2,594 s each on 4 vCPUs (AMD EPYC).", "relaxation of the sheet on the film with PET-MAD and D3, 16 runs (161 atoms): 197 to 983 s each on 4 vCPUs (AMD EPYC, Intel Xeon).", "r²SCAN+rVV10 relaxation of the stack in our DFT code, 16 runs (161 atoms): 87 to 239 s each on 16 vCPUs (AMD EPYC, Intel Xeon)."]}